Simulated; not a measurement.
{"formula": "La2RhAl3", "space_group": "P6_3/mmc", "property": "optical response and colour of a metal", "method": {"name": "r²SCAN", "program": "dft", "known_error": "In our tests on 21 metals, its reflectance near 633 nm missed the measured one by 4 percentage points in the median, but by 19 to 28 in copper, TiN and AuAl₂, and in an earlier test by 38 in VN."}, "notes": ["The spectrum is that of independent particles, without local fields or spin–orbit coupling. The free electrons' damping isn't calculated, but taken as 0.1 eV. The transitions between bands are smeared by 0.1 eV, and their lifetimes, which would smooth peaks and dips, are left out.", "A reflectance is a flat surface's at normal incidence, and the colour is that of its mirror reflection in daylight. They and ε are means over polarisations. The film is free-standing and has that mean ε, and the sunlight is AM1.5G. The sphere is far smaller than the wavelength, and a value for a range is a mean over photon energy.", "r²SCAN misplaces the f levels of La, so the transitions from or to them are unreliable.", "The lowest plasmon is taken as the first energy at which ε₁ rises through zero with an ε₂ under 2, or under 5 if that zero is sharp. The strongest peak of energy loss can lie far higher. Over 8 eV ε₁ often grazes zero, so the plasmon can be many eV wide, and another zero could have counted. Its energy hasn't been tested against measurement."], "values": {"unscreened_plasma_energy_of_free_electrons_eV": 3.02, "least_unscreened_plasma_energy_over_polarisations_eV": 2.88, "polarisation_of_plasmon_and_onset": "along c", "lowest_plasmon_eV": 13.34, "interband_onset_eV": null, "reflectance_percent": {"450 nm": 57, "550 nm": 57, "633 nm": 57, "650 nm": 57}, "permittivity_at_633_nm": {"ε1": 1.2, "ε2": 25}, "interband_ε2": {"0.5 eV": 51, "0.75 eV": 33, "1 eV": 33, "1.25 eV": 31, "1.5 eV": 28, "2 eV": 24, "3 eV": 15, "5 eV": 7.2}, "colour_CIELAB": {"L*": 80, "a*": -1, "b*": 0, "C*": 1}, "sunlight_absorbed_by_an_opaque_piece_percent": 42, "daylight_through_a_10_nm_film_percent": 18, "width_of_hyperbolic_range_eV": 0.0, "absorption_of_a_small_sphere_in_water_um2_per_um3": {"400 to 700 nm": 13, "700 to 1350 nm": 4.4}, "mean_interband_ε2_from_800_to_2500_nm": 33}, "structure": {"cell": {"a": 5.802, "c": 8.734}, "sites": [["La", "4f", "1/3", "2/3", 0.0584], ["Rh", "2a", 0, 0, 0], ["Al", "6h", 0.8444, 0.6888, 0.25]], "relaxed_in": "r²SCAN", "starting_structure": "a calculated one from the Alexandria database"}, "ground_state": {"method": "r²SCAN", "program": "dft", "energy_above_hull_meV_per_atom": 28, "magnetic_order": "none"}, "notes_on_the_results": {"notes": ["The free electrons' plasma energy is 3.02 eV (2.9 across c and 3.3 along c). The plasmon is given for light polarised along c, where the crystal conducts best. That polarisation's ε₁ first rises through zero at 0.66 eV, but with an ε₂ of 37 that is too damped to count as a plasmon. The lowest zero that is sharp, or has little loss, is the plasmon at 13.34 eV.", "For light polarised along c, the ε₂ of the transitions between bands is already over 1 at 0.3 eV, the lowest energy that is looked at, so no onset is given. A clear window, in which it stays under 1 just above the plasmon, is looked for only where the plasmon lies under 5 eV.", "At 633 nm, by axis, ε is −0.14 + 23i across c and 3.9 + 28i along c.", "The absorption of a small sphere of it in water has no strong, clear peak between 0.5 and 5 eV, but rises to 74 μm² per μm³ by 5 eV. The sphere's plasmon needs ε₁ near −3.5 and a small ε₂.", "From 0.67 eV to 0.78 eV, ε₁ is negative for one polarisation and positive for another, and that is the widest of several such stretches. But to count as hyperbolic it has to be larger in size than ε₂ in both, and no such range is 0.05 eV wide. Within that stretch it comes nearest at 0.71 eV, where ε is −4.4 + 37i across c and 3.7 + 36i along c."]}, "run_times": {"this_property": ["r²SCAN single point with independent-particle optics (12 atoms, 320 k-points, 181 bands, k·p interpolation between the k-points): 1.9 min on 4 vCPUs (AMD EPYC)."]}}